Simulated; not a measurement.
{"series": "ZrO2 with n Co on cation sites and n anion vacancies, in a cell of 32 formula units, stress-free", "what_changes": "the number n", "about": "These values are gathered from the members' own records, and the series may have further members that aren't given here. A pair of members is compared in the methods that have both. The methods disagree on it if two put it in opposite orders, each by more than any stated margin, and it's otherwise too close to tell if one is within that margin. Signs are counted likewise. A percentage is null where the mean size is within the margin. Agreement between methods doesn't show that they're right.", "quantities": [{"quantity": "the monoclinic (P2₁/c) phase's energy over the polar phase's, in meV per formula unit", "methods_and_checks": ["DFT, from structures that the learned potential PET-MAD proposed. Each semilocal functional has its own relaxations, and any other method is a single point on those of r²SCAN+rVV10. The nearest checks against measurements follow, for r²SCAN+rVV10. The tetragonal phase's energy over the monoclinic's at 0 K, against the heats of that change in hot HfO2 and ZrO2: 28% too high on 2 values (mark 30%); the change is 98% off. This missed our marks. Whether the dopants with which one lab found a high remanent polarisation (Y, La, Sr, Ba, Nd, Sm and Er) favour polar over monoclinic HfO2, at 6.25%, more than those with a low one (Al, Ga, In, Mg, Co and Ni): 42 of 42 pairs go the right way. This met our marks. The order within either group wasn't tested. Which way HfO2's phases move with more Y, Sr, Ba, Mg or Ce, against experiment: 5 of 6 go the right way. This met our marks. The wrong one is Mg's."], "members": [{"member": "n = 0 (Zr32O64)", "r²SCAN+rVV10": -34.2, "r²SCAN": -50.4, "PBEsol": -52.7, "LDA": -39.5, "HSE06": -62.7, "RPA@r²SCAN": -39.3}, {"member": "n = 1 (Zr31CoO63)", "r²SCAN+rVV10": -36.1, "r²SCAN": -51.6, "PBEsol": -53.6, "LDA": -41.2, "HSE06": -63.9}, {"member": "n = 2 (Zr30Co2O62)", "r²SCAN": -54.2, "PBEsol": -56.3, "LDA": -44.9, "HSE06": -66.5}, {"member": "n = 3 (Zr29Co3O61)", "r²SCAN": -48.9, "PBEsol": -47.4, "LDA": -34.5, "HSE06": -63.1}]}, {"quantity": "the tetragonal (P4₂/nmc) phase's energy over the polar phase's, in meV per formula unit", "methods_and_checks": ["DFT, from structures that the learned potential PET-MAD proposed. Each semilocal functional has its own relaxations, and any other method is a single point on those of r²SCAN+rVV10. The nearest checks against measurements follow, for r²SCAN+rVV10. The tetragonal phase's energy over the monoclinic's at 0 K, against the heats of that change in hot HfO2 and ZrO2: 28% too high on 2 values (mark 30%); the change is 98% off. This missed our marks. Whether the dopants with which one lab found a high remanent polarisation (Y, La, Sr, Ba, Nd, Sm and Er) favour polar over monoclinic HfO2, at 6.25%, more than those with a low one (Al, Ga, In, Mg, Co and Ni): 42 of 42 pairs go the right way. This met our marks. The order within either group wasn't tested. Which way HfO2's phases move with more Y, Sr, Ba, Mg or Ce, against experiment: 5 of 6 go the right way. This met our marks. The wrong one is Mg's."], "members": [{"member": "n = 0 (Zr32O64)", "r²SCAN+rVV10": 26.8, "r²SCAN": 30.4, "PBEsol": 26.0, "LDA": 10.1, "HSE06": 31.7, "RPA@r²SCAN": 24.3}, {"member": "n = 1 (Zr31CoO63)", "r²SCAN+rVV10": 15.3, "r²SCAN": 20.1, "PBEsol": 15.4, "LDA": -1.3, "HSE06": 20.9}, {"member": "n = 2 (Zr30Co2O62)", "r²SCAN": -10.9, "PBEsol": -14.7, "LDA": -32.4, "HSE06": -10.3}, {"member": "n = 3 (Zr29Co3O61)", "r²SCAN": -31.9, "PBEsol": -35.9, "LDA": -54.1, "HSE06": -33.3}]}, {"quantity": "the polar phase's gap, in eV", "methods_and_checks": ["DFT, from structures that the learned potential PET-MAD proposed. Each semilocal functional has its own relaxations, and any other method is a single point on those of r²SCAN+rVV10. The gap counts a defect's level. The nearest checks against measurements follow. The HSE06 gap, against a film of Hf0.5Zr0.5O2: 6% too high on 1 value (mark 10%). This met our marks."], "members": [{"member": "n = 0 (Zr32O64)", "r²SCAN+rVV10": 4.4, "r²SCAN": 4.4, "PBEsol": 3.87, "LDA": 3.9, "HSE06": 5.52, "G₀W₀@r²SCAN": 5.76}, {"member": "n = 1 (Zr31CoO63)", "r²SCAN+rVV10": 2.1, "r²SCAN": 2.15, "PBEsol": 0.74, "LDA": 0.37, "HSE06": 4.26}, {"member": "n = 2 (Zr30Co2O62)", "r²SCAN+rVV10": 2.04, "r²SCAN": 2.1, "PBEsol": 0.64, "LDA": 0.25, "HSE06": 4.2}, {"member": "n = 3 (Zr29Co3O61)", "r²SCAN+rVV10": 1.88, "r²SCAN": 1.89, "PBEsol": 0.42, "LDA": 0.08, "HSE06": 4.15}], "agreement": {"margin": 0.03, "all methods": {"on_each_member's_sign": {"agree": 4, "disagree": 0}, "on_each_pair's_order": {"agree": 6, "disagree": 0}}, "r²SCAN against r²SCAN+rVV10": {"on_each_member's_sign": {"agree": 4, "disagree": 0}, "on_each_pair's_order": {"agree": 6, "disagree": 0}, "mean_difference": 0.03, "mean_absolute_difference_as_percent_of_the_mean_size": 1.2, "mean_absolute_difference_in_changes_between_members_as_percent_of_their_mean_size": 2.9}, "PBEsol against r²SCAN+rVV10": {"on_each_member's_sign": {"agree": 4, "disagree": 0}, "on_each_pair's_order": {"agree": 6, "disagree": 0}, "mean_difference": -1.19, "mean_absolute_difference_as_percent_of_the_mean_size": 45.6, "mean_absolute_difference_in_changes_between_members_as_percent_of_their_mean_size": 37.1}, "LDA against r²SCAN+rVV10": {"on_each_member's_sign": {"agree": 4, "disagree": 0}, "on_each_pair's_order": {"agree": 6, "disagree": 0}, "mean_difference": -1.46, "mean_absolute_difference_as_percent_of_the_mean_size": 55.9, "mean_absolute_difference_in_changes_between_members_as_percent_of_their_mean_size": 52.0}, "HSE06 against r²SCAN+rVV10": {"on_each_member's_sign": {"agree": 4, "disagree": 0}, "on_each_pair's_order": {"agree": 6, "disagree": 0}, "mean_difference": 1.93, "mean_absolute_difference_as_percent_of_the_mean_size": 74.0, "mean_absolute_difference_in_changes_between_members_as_percent_of_their_mean_size": 45.3}}}, {"quantity": "the barrier to uniform reversal by the tetragonal structure, in meV per formula unit", "methods_and_checks": ["DFT, from structures that the learned potential PET-MAD proposed. Each semilocal functional has its own relaxations, and any other method is a single point on those of r²SCAN+rVV10. A barrier is its top over the starting state, so it leaves out the larger climb from any lower structure on the way. Barriers have no measured values. The nearest checks against measurements follow, for r²SCAN+rVV10. The steepest slope of a uniform reversal's energy against its polarisation, on the route where it's least, against the coercive fields along c of (111) HfO2 films with Ce, Y or Zr: 7.7 times as large on 5 values (mark 50%). This missed our marks. Films switch by nuclei and moving walls."], "members": [{"member": "n = 0 (Zr32O64)", "r²SCAN+rVV10": 42.2, "r²SCAN": 40.8, "PBEsol": 41.5, "LDA": 39.0, "HSE06": 41.1, "RPA@r²SCAN": 45.6}, {"member": "n = 1 (Zr31CoO63)", "r²SCAN+rVV10": 30.8, "r²SCAN": 30.7, "PBEsol": 31.0, "LDA": 27.1, "HSE06": 30.6}, {"member": "n = 2 (Zr30Co2O62)", "note": "Its own record lists a doubt. The free path reaches the same state as the route by the tetragonal structure over a lower top whose rows are also in step, so that band's barrier may be only an upper bound. The rest of the free path needn't be uniform, though.", "r²SCAN": 24.1, "PBEsol": 23.4, "LDA": 19.1, "HSE06": 24.2}, {"member": "n = 3 (Zr29Co3O61)", "note": "No value, as the reversed state relaxed to a structure nearer to the tetragonal phase."}]}, {"quantity": "the barrier to uniform reversal across the cation planes, in meV per formula unit", "methods_and_checks": ["DFT, from structures that the learned potential PET-MAD proposed. Each semilocal functional has its own relaxations, and any other method is a single point on those of r²SCAN+rVV10. A barrier is its top over the starting state, so it leaves out the larger climb from any lower structure on the way. Barriers have no measured values. The nearest checks against measurements follow, for r²SCAN+rVV10. The steepest slope of a uniform reversal's energy against its polarisation, on the route where it's least, against the coercive fields along c of (111) HfO2 films with Ce, Y or Zr: 7.7 times as large on 5 values (mark 50%). This missed our marks. Films switch by nuclei and moving walls."], "members": [{"member": "n = 0 (Zr32O64)", "r²SCAN+rVV10": 129.1, "r²SCAN": 142.4, "PBEsol": 134.8, "LDA": 130.7, "HSE06": 163.8, "RPA@r²SCAN": 144.0}, {"member": "n = 1 (Zr31CoO63)", "r²SCAN+rVV10": 123.6, "r²SCAN": 135.2, "PBEsol": 126.6, "LDA": 122.5, "HSE06": 155.6}, {"member": "n = 2 (Zr30Co2O62)", "r²SCAN+rVV10": 118.0, "r²SCAN": 128.0, "PBEsol": 118.5, "LDA": 114.3, "HSE06": 146.9}, {"member": "n = 3 (Zr29Co3O61)", "note": "No value, as the reversed state relaxed to a structure nearer to the tetragonal phase."}], "agreement": {"margin": 2.0, "all methods": {"on_each_member's_sign": {"agree": 3, "disagree": 0}, "on_each_pair's_order": {"agree": 3, "disagree": 0}}, "r²SCAN against r²SCAN+rVV10": {"on_each_member's_sign": {"agree": 3, "disagree": 0}, "on_each_pair's_order": {"agree": 3, "disagree": 0}, "mean_difference": 11.6, "mean_absolute_difference_as_percent_of_the_mean_size": 9.4, "mean_absolute_difference_in_changes_between_members_as_percent_of_their_mean_size": 29.7}, "PBEsol against r²SCAN+rVV10": {"on_each_member's_sign": {"agree": 3, "disagree": 0}, "on_each_pair's_order": {"agree": 3, "disagree": 0}, "mean_difference": 3.07, "mean_absolute_difference_as_percent_of_the_mean_size": 2.5, "mean_absolute_difference_in_changes_between_members_as_percent_of_their_mean_size": 46.8}, "LDA against r²SCAN+rVV10": {"on_each_member's_sign": {"agree": 3, "disagree": 0}, "on_each_pair's_order": {"agree": 3, "disagree": 0}, "mean_difference": -1.07, "mean_absolute_difference_as_percent_of_the_mean_size": 1.7, "mean_absolute_difference_in_changes_between_members_as_percent_of_their_mean_size": 47.7}, "HSE06 against r²SCAN+rVV10": {"on_each_member's_sign": {"agree": 3, "disagree": 0}, "on_each_pair's_order": {"agree": 3, "disagree": 0}, "mean_difference": 31.9, "mean_absolute_difference_as_percent_of_the_mean_size": 25.8, "mean_absolute_difference_in_changes_between_members_as_percent_of_their_mean_size": 52.3}}}, {"quantity": "the barrier on the lowest free path found, in meV per formula unit", "methods_and_checks": ["DFT, from structures that the learned potential PET-MAD proposed. Each semilocal functional has its own relaxations, and any other method is a single point on those of r²SCAN+rVV10. A barrier is its top over the starting state, so it leaves out the larger climb from any lower structure on the way. On a free path the rows of atoms needn't reverse in step, so its barrier depends on the cell's size. The main method is r²SCAN+rVV10. The other methods have only the saddle that is highest in the main one. Barriers have no measured values. The nearest checks against measurements follow, for r²SCAN+rVV10. The steepest slope of a uniform reversal's energy against its polarisation, on the route where it's least, against the coercive fields along c of (111) HfO2 films with Ce, Y or Zr: 7.7 times as large on 5 values (mark 50%). This missed our marks. Films switch by nuclei and moving walls."], "members": [{"member": "n = 0 (Zr32O64)", "note": "Its rows are in step at its top.", "r²SCAN+rVV10": 42.2, "r²SCAN": 40.8, "PBEsol": 41.6, "LDA": 38.3, "HSE06": 40.9}, {"member": "n = 1 (Zr31CoO63)", "r²SCAN+rVV10": 28.3, "r²SCAN": 28.9, "PBEsol": 28.6, "LDA": 23.8, "HSE06": 28.6}, {"member": "n = 2 (Zr30Co2O62)", "note": "Its rows are in step at its top.", "r²SCAN+rVV10": 20.1, "r²SCAN": 20.4, "PBEsol": 19.7, "LDA": 16.4, "HSE06": 20.4}, {"member": "n = 3 (Zr29Co3O61)", "note": "No value, for a reason that its own record gives."}], "agreement": {"margin": 2.0, "all methods": {"on_each_member's_sign": {"agree": 3, "disagree": 0}, "on_each_pair's_order": {"agree": 3, "disagree": 0}}, "r²SCAN against r²SCAN+rVV10": {"on_each_member's_sign": {"agree": 3, "disagree": 0}, "on_each_pair's_order": {"agree": 3, "disagree": 0}, "mean_difference": -0.167, "mean_absolute_difference_as_percent_of_the_mean_size": 2.5, "mean_absolute_difference_in_changes_between_members_as_percent_of_their_mean_size": 9.0}, "PBEsol against r²SCAN+rVV10": {"on_each_member's_sign": {"agree": 3, "disagree": 0}, "on_each_pair's_order": {"agree": 3, "disagree": 0}, "mean_difference": -0.233, "mean_absolute_difference_as_percent_of_the_mean_size": 1.4, "mean_absolute_difference_in_changes_between_members_as_percent_of_their_mean_size": 4.1}, "LDA against r²SCAN+rVV10": {"on_each_member's_sign": {"agree": 3, "disagree": 0}, "on_each_pair's_order": {"agree": 3, "disagree": 0}, "mean_difference": -4.03, "mean_absolute_difference_as_percent_of_the_mean_size": 13.4, "mean_absolute_difference_in_changes_between_members_as_percent_of_their_mean_size": 3.6}, "HSE06 against r²SCAN+rVV10": {"on_each_member's_sign": {"agree": 3, "disagree": 0}, "on_each_pair's_order": {"agree": 3, "disagree": 0}, "mean_difference": -0.233, "mean_absolute_difference_as_percent_of_the_mean_size": 2.1, "mean_absolute_difference_in_changes_between_members_as_percent_of_their_mean_size": 7.2}}}, {"quantity": "the polarisation that reverses by the tetragonal structure, in μC/cm²", "methods_and_checks": ["DFT, from structures that the learned potential PET-MAD proposed. Each semilocal functional has its own relaxations, and any other method is a single point on those of r²SCAN+rVV10. The nearest checks against measurements follow, for r²SCAN+rVV10. The polarisation by the tetragonal route, against spontaneous ones inferred from Y-doped HfO2 films: 12% off on 3 values (mark 20%). This met our marks. That polarisation, against √3 times the remanent one of (111) HfO2 films with Ce, Y or Zr: 2.1 times as large on 5 values (mark 20%); the changes are 46% off; 2 of 2 go the right way. This missed our marks. A remanent value counts only the part of a film that is polar and switches."], "members": [{"member": "n = 0 (Zr32O64)", "r²SCAN+rVV10": 53.7, "r²SCAN": 51.7, "PBEsol": 54.5, "LDA": 56.4}, {"member": "n = 1 (Zr31CoO63)", "r²SCAN+rVV10": 49.3, "r²SCAN": 47.3, "PBEsol": 49.9, "LDA": 51.8}, {"member": "n = 2 (Zr30Co2O62)", "r²SCAN+rVV10": 44.8, "r²SCAN": 43.0, "PBEsol": 45.5, "LDA": 47.2}, {"member": "n = 3 (Zr29Co3O61)", "note": "No value, as the reversed state relaxed to a structure nearer to the tetragonal phase."}], "agreement": {"margin": 0.3, "all methods": {"on_each_member's_sign": {"agree": 3, "disagree": 0}, "on_each_pair's_order": {"agree": 3, "disagree": 0}}, "r²SCAN against r²SCAN+rVV10": {"on_each_member's_sign": {"agree": 3, "disagree": 0}, "on_each_pair's_order": {"agree": 3, "disagree": 0}, "mean_difference": -1.93, "mean_absolute_difference_as_percent_of_the_mean_size": 3.9, "mean_absolute_difference_in_changes_between_members_as_percent_of_their_mean_size": 2.2}, "PBEsol against r²SCAN+rVV10": {"on_each_member's_sign": {"agree": 3, "disagree": 0}, "on_each_pair's_order": {"agree": 3, "disagree": 0}, "mean_difference": 0.7, "mean_absolute_difference_as_percent_of_the_mean_size": 1.4, "mean_absolute_difference_in_changes_between_members_as_percent_of_their_mean_size": 2.2}, "LDA against r²SCAN+rVV10": {"on_each_member's_sign": {"agree": 3, "disagree": 0}, "on_each_pair's_order": {"agree": 3, "disagree": 0}, "mean_difference": 2.53, "mean_absolute_difference_as_percent_of_the_mean_size": 5.1, "mean_absolute_difference_in_changes_between_members_as_percent_of_their_mean_size": 3.4}}}, {"quantity": "the polarisation that reverses across the cation planes, in μC/cm²", "methods_and_checks": ["DFT, from structures that the learned potential PET-MAD proposed. Each semilocal functional has its own relaxations, and any other method is a single point on those of r²SCAN+rVV10. The nearest checks against measurements follow, for r²SCAN+rVV10. The polarisation by the tetragonal route, against spontaneous ones inferred from Y-doped HfO2 films: 12% off on 3 values (mark 20%). This met our marks. That polarisation, against √3 times the remanent one of (111) HfO2 films with Ce, Y or Zr: 2.1 times as large on 5 values (mark 20%); the changes are 46% off; 2 of 2 go the right way. This missed our marks. A remanent value counts only the part of a film that is polar and switches."], "members": [{"member": "n = 0 (Zr32O64)", "r²SCAN+rVV10": 66.5, "r²SCAN": 67.8, "PBEsol": 66.2, "LDA": 66.1}, {"member": "n = 1 (Zr31CoO63)", "r²SCAN+rVV10": 65.6, "r²SCAN": 67.1, "PBEsol": 65.8, "LDA": 65.7}, {"member": "n = 2 (Zr30Co2O62)", "r²SCAN+rVV10": 64.8, "r²SCAN": 66.2, "PBEsol": 65.2, "LDA": 65.3}, {"member": "n = 3 (Zr29Co3O61)", "note": "No value, as the reversed state relaxed to a structure nearer to the tetragonal phase."}], "agreement": {"margin": 0.3, "all methods": {"on_each_member's_sign": {"agree": 3, "disagree": 0}, "on_each_pair's_order": {"agree": 3, "disagree": 0}}, "r²SCAN against r²SCAN+rVV10": {"on_each_member's_sign": {"agree": 3, "disagree": 0}, "on_each_pair's_order": {"agree": 3, "disagree": 0}, "mean_difference": 1.4, "mean_absolute_difference_as_percent_of_the_mean_size": 2.1, "mean_absolute_difference_in_changes_between_members_as_percent_of_their_mean_size": 11.8}, "PBEsol against r²SCAN+rVV10": {"on_each_member's_sign": {"agree": 3, "disagree": 0}, "on_each_pair's_order": {"agree": 3, "disagree": 0}, "mean_difference": 0.1, "mean_absolute_difference_as_percent_of_the_mean_size": 0.5, "mean_absolute_difference_in_changes_between_members_as_percent_of_their_mean_size": 41.2}, "LDA against r²SCAN+rVV10": {"on_each_member's_sign": {"agree": 3, "disagree": 0}, "on_each_pair's_order": {"agree": 3, "disagree": 0}, "mean_difference": 0.0667, "mean_absolute_difference_as_percent_of_the_mean_size": 0.5, "mean_absolute_difference_in_changes_between_members_as_percent_of_their_mean_size": 52.9}}}]}